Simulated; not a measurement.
{"formula": "ScPd9Al2", "space_group": "P4/mmm", "property": "plasma frequency and Fermi velocity", "method": {"name": "r²SCAN", "program": "The DFT code and BoltzTraP2 26.3.1", "known_error": "In our tests on 28 metals, its plasma frequencies missed the measured ones by 13% in the median and were mostly too high, most of all in the magnets Fe and FeSn, at 1.7 and 2.6 times the measured."}, "notes": ["BoltzTraP2 interpolated the bands from 4908 irreducible k-points. The sums over the Fermi surface are at 300 K, without spin–orbit coupling. The plasma frequency is Drude's, unscreened. All electrons are taken to have one mean free path λ, which isn't calculated. Correlations that make electrons heavier are left out."], "values": {"plasma_frequency_eV": 4.18, "rms_fermi_velocity_1e5_m_per_s": 3.9, "resistivity_times_mean_free_path_1e-16_ohm_m2": 12.9, "lowest_plasma_frequency_eV": 3.36, "highest_plasma_frequency_eV": 4.54, "resistivity_times_mean_free_path_along_best_axis_1e-16_ohm_m2": 11.5, "resistivity_times_mean_free_path_along_worst_axis_1e-16_ohm_m2": 17.3}, "structure": {"cell": {"a": 3.923, "c": 11.614}, "sites": [["Sc", "1a", 0, 0, 0], ["Pd", "1c", 0.5, 0.5, 0], ["Pd", "2e", 0, 0.5, 0.5], ["Pd", "2h", 0.5, 0.5, 0.3361], ["Pd", "4i", 0, 0.5, 0.1744], ["Al", "2g", 0, 0, 0.3381]], "relaxed_in": "r²SCAN", "starting_structure": "a calculated one from the Alexandria database"}, "ground_state": {"method": "r²SCAN", "program": "dft", "energy_above_hull_meV_per_atom": 30, "magnetic_order": "none"}, "notes_on_the_results": {"notes": ["The plasma frequency is 4.54 eV in the ab plane and 3.36 along c, with a root mean square of 4.18. On their own k-mesh, these sums have 0.66 states per eV and atom at the Fermi level.", "The resistivity times λ is 11.5 × 10⁻¹⁶ Ω m² in the ab plane and 17.3 along c, with a harmonic mean of 12.9."]}, "run_times": {"this_property": ["r²SCAN single point with band energies (12 atoms, 256 k-points, bands at 56 k-points): 17 s on 4 vCPUs (AMD EPYC).", "r²SCAN single point with band energies, 17 runs (12 atoms, 256 k-points): from 9 s (bands at 126 k-points) to 27 s (bands at 818 k-points) on 16 vCPUs (AMD EPYC), summing to 5.7 min.", "BoltzTraP2, band interpolation and Boltzmann transport, 5 runs (12 atoms, 10 bands): from 6 s (56 irreducible k-points) to 28 s (1,800 irreducible k-points) on 4 vCPUs (AMD EPYC), summing to 55 s.", "BoltzTraP2, band interpolation and Boltzmann transport (12 atoms, 10 bands, 4,908 irreducible k-points): 2.0 min on 32 vCPUs (AMD EPYC).", "Together these used 2.7 vCPU-hours."]}}